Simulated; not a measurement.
{"formula": "Ag5Hg4P8Cl5", "space_group": "C2/m", "property": "surface energy and band edges", "of": {"face": "(1 1 1)", "terminations": ["2 P, with Hg at 0.26 Å beneath it as cut", "Cl, with 2 Ag at 0.11 Å beneath it as cut"]}, "method": {"name": "r²SCAN on a slab", "program": "dft"}, "notes": ["The slab's two sides differ, so its energy and stress are their means, and any pair of numbers is in the order of the terminations.", "The slab is bare and stoichiometric. A learned potential (PET-OMat) chose its cut.", "The values leave out spin–orbit coupling.", "The remaining notes are on the crystal's structure and ground state.", "r²SCAN puts Cu's and Ag's filled d levels too high, so such a compound's gap is typically 0.6 to 1.1 eV too narrow, and can close."], "caution": "Some of these results are doubtful; see the notes after them.", "structure": {"cell": {"a": 14.527, "b": 11.011, "c": 6.302, "beta": 104.12}, "sites": [["Ag", "2a", 0, 0, 0], ["Ag", "4g", 0, 0.3553, 0], ["Ag", "4i", 0.2938, 0, 0.0547], ["Hg", "8j", 0.1542, 0.1716, 0.5321], ["P", "4i", 0.2595, 0, 0.6583], ["P", "4i", 0.3577, 0, 0.445], ["P", "8j", 0.0526, 0.3477, 0.4006], ["Cl", "2c", 0, 0, 0.5], ["Cl", "8j", 0.1395, 0.1656, 0.0239]], "relaxed_in": "r²SCAN", "starting_structure": "a calculated one from the Materials Project", "slab": {"atoms": 110, "thickness_A": 23.4, "surface_cell": {"a": 9.11, "b": 12.05, "gamma": 107.8}}}, "values": {"mean_surface_energy_J_per_m2": null, "ionisation_energy_eV": null, "electron_affinity_eV": null}, "ground_state": {"method": "r²SCAN", "program": "dft", "energy_above_hull_meV_per_atom": 0, "magnetic_order": "none"}, "notes_on_the_results": {"notes": ["As cut, the slab has an electric field inside, from a polar cut or from charge that passes between its sides, and it wasn't relaxed. Another termination of this face needn't have one. Such a field tilts a slab's levels, and makes its energy depend on its thickness. So its figures are unreliable, and none is given as a value.", "The cut breaks 3.8 Ag–Cl (2.70 to 3.15 Å), 3.8 Ag–P (2.41 to 2.45 Å), 1.9 Hg–P (2.44 to 2.46 Å) and 1.0 Hg–Cl (2.90 Å) bonds per nm², besides 3.8 Hg–Cl (3.16 Å) contacts, for the two new faces together."], "on_the_method": {"known_error": "None applies, since it gives no value."}}, "run_times": {"this_property": ["The learned potential PET-OMat, first guess at the structure, which DFT may not use (22 atoms): 8 s on 4 vCPUs (Intel Xeon).", "The learned potential PET-OMat, screening and relaxations of candidate slabs, 4 runs: from 76 s (at most 128 atoms, 1 face) to 7.5 min (at most 128 atoms, 12 faces) on 16 vCPUs, summing to 18 min.", "r²SCAN single point, 21 runs: from 13 s (22 atoms, 80 k-points) to 8.6 min (110 atoms, 30 k-points, cell with vacuum) on 16 vCPUs, summing to 40 min.", "r²SCAN single point, 3 runs (22 atoms, 36 k-points): 24 to 26 s each on 4 vCPUs, summing to 74 s.", "r²SCAN relaxation in a fixed cell, 6 runs (cell with vacuum): from 45 s (44 atoms, 6 k-points, 17 steps) to 5.9 min (110 atoms, 12 k-points, 8 steps) on 16 vCPUs (AMD EPYC), summing to 16 min.", "r²SCAN single point with band energies, 2 runs (cell with vacuum): 7.0 min (132 atoms, 6 k-points, bands at 10 k-points) and 8.2 min (110 atoms, 30 k-points, bands at 14 k-points) on 16 vCPUs.", "r²SCAN single point with band energies, 2 runs (22 atoms, bands at 1 k-point): 15 s (18 k-points) and 20 s (36 k-points) on 4 vCPUs (AMD EPYC).", "HSE06 single point with band energies (22 atoms, 36 k-points, bands at 7 k-points): 61 s on 32 vCPUs (Intel Xeon).", "HSE06 single point, 2 runs (cell with vacuum): 4.1 min (88 atoms, 2 k-points) and 11 min (66 atoms, 6 k-points) on 16 vCPUs.", "Together these used 29 vCPU-hours.", "These runs were for 6 cuts of its faces together."]}}